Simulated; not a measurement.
{"formula": "NiFeGaO4", "space_group": "Imma", "property": "relaxed structure and formation energy", "method": {"name": "r²SCAN+U (U = 2.4 eV on Ni and 2.5 eV on Fe)", "program": "dft", "known_error": "On oxides and halides with a U in our tests, it missed measured formation enthalpies by 0.03 eV per atom and volumes by 1% on average. Its competing phases and elements may have used any of our builds. Put on one zero, their energies agreed within 0.13 meV per atom in nine of ten, but about one magnetic run in fifty ended in another state."}, "notes": ["A learned potential took the relaxation's first steps, and DFT finished it. No distortion of lower symmetry was looked for, except any that an order of spins or orbitals brings, so the crystal may be unstable against one.", "The hull is built from a list of measured and predicted phases of these elements, in the same method. Most of those were relaxed by a learned potential and then loosely by DFT, which in a few left the potential's cell as it was.", "The energies of the metals with a U, and of O₂, F₂ and Cl₂, each have a shift that is fitted to measured formation enthalpies.", "A label such as O1 counts that element's sites, in the structure's order.", "The relaxed crystal is itself among the listed phases, one from the Materials Project.", "In our tests on oxides, the gap in r²SCAN with a U missed measured ones by 0.5 eV on average, and was about as often too wide as too narrow.", "r²SCAN+U can choose the wrong magnetic order, or give one to a crystal that really has none."], "structure": {"cell": {"a": 5.858, "b": 5.9, "c": 8.32}, "sites": [["Ni", "4c", 0.25, 0.25, 0.25], ["Fe", "4e", 0, 0.25, 0.6309], ["Ga", "4a", 0, 0, 0], ["O", "8h", 0, 0.009, 0.2369], ["O", "8i", 0.231, 0.25, 0.0034]], "relaxed_in": "r²SCAN+U (U = 2.4 eV on Ni and 2.5 eV on Fe)", "before_relaxation": {"source": "a calculated one from the Materials Project", "space_group": "Imma", "cell": {"a": 5.963, "b": 5.984, "c": 8.406}, "sites": [["Ni", "4c", 0.25, 0.25, 0.25], ["Fe", "4e", 0, 0.25, 0.6283], ["Ga", "4a", 0, 0, 0], ["O", "8h", 0, 0.0083, 0.2375], ["O", "8i", 0.2305, 0.25, 0.0029]]}}, "values": {"formation_energy_eV_per_atom": -1.756, "energy_above_hull_meV_per_atom": 18, "band_gap_eV": 2.07, "gap_is_direct": false, "least_direct_gap_eV": 2.22, "density_g_per_cm3": 5.73, "volume_Å3_per_atom": 10.27, "magnetic_order": "ferrimagnetic", "kind_of_order_is_decided_in_this_method": true, "net_moment_μB_per_formula_unit": 3.0, "dimensions_of_bonding": 3, "is_polar": false, "nearest_neighbours_Å": {"Fe–O": 1.88, "Ga–O": 1.97, "Ni–O": 2.04}, "neighbours": {"Ni": "6 O (4 at 2.04 and 2 at 2.05 Å) [NiO₆ octahedron, angles 85 to 95°]", "Fe": "4 O (2 at 1.88 and 2 at 1.93 Å) [FeO₄ tetrahedron]", "Ga": "6 O (2 at 1.97 and 4 at 2.00 Å) [GaO₆ octahedron, angles 85 to 95°]", "O1": "1 Fe at 1.88 Å, 1 Ga at 1.97 Å and 2 Ni at 2.04 Å", "O2": "1 Fe at 1.93 Å, 2 Ga at 2.00 Å and 1 Ni at 2.05 Å"}, "shortest_distances_of_other_pairs_Å": {"Ni–Ni": 2.93, "Ni–Ga": 2.94, "Ga–Ga": 2.95, "Fe–Ga": 3.41, "Ni–Fe": 3.44, "Fe–Fe": 3.54}, "lowest_mixture_of_other_formulas": [{"formula": "NiFe2O4", "space_group": "Imma", "share_of_atoms": 0.5, "formation_energy_eV_per_atom": -1.598, "structure_is_from": "the Materials Project"}, {"formula": "NiGa2O4", "space_group": "P4_122", "share_of_atoms": 0.5, "formation_energy_eV_per_atom": -1.951, "structure_is_from": "OQMD"}], "energy_above_that_mixture_meV_per_atom": 18}, "notes_on_the_results": {"notes": ["Through its 6 O, Ni shares edges with 2 Ni and 4 Ga, and corners with 6 Fe. Through its 4 O, Fe shares corners with 6 Ni and 6 Ga. Through its 6 O, Ga shares edges with 4 Ni and 2 Ga, and corners with 6 Fe.", "The formation energy is relative to Ni's fitted energy, Fe's fitted energy, α-Ga and O₂'s fitted energy.", "Another structure of this formula, one built by analogy with a form of NiGaCrO₄, in space group P4_122, lies 2 meV per atom below the crystal, which counts as a tie, and has nearly the same volume.", "Occupations of the d shells' natural orbitals, out of 1 for each spin, with U = 2.5 eV on Fe and 2.4 eV on Ni: Ni, majority 1.00 × 2, 0.99 × 2, 0.98 and minority 1.00 × 3, 0.16 × 2; Fe, majority 1.00 × 2, 0.99 × 3 and minority 0.22, 0.20, 0.19, 0.12 × 2.", "The band gap is indirect, from Γ to a point near k = (0.68, 0, 0.01). Both edges of the gap belong to the minority spin. The least direct gap within one spin lies at Γ. Here k is in the reciprocal axes of the conventional cell."]}, "run_times": {"relaxation_and_ground_state": ["r²SCAN+U single point, 17 runs: from 5 s (14 atoms, 48 k-points, light settings) to 17 s (28 atoms, 24 k-points, spin-polarised, light settings) on 4 vCPUs (AMD EPYC), summing to 2.8 min.", "r²SCAN+U single point, 3 runs (spin-polarised): from 12 s (28 atoms, 32 k-points, light settings) to 13 s (14 atoms, 300 k-points) on 16 vCPUs (AMD EPYC), summing to 37 s.", "r²SCAN+U relaxation, 2 runs (14 atoms, 4×4×4 k-mesh, spin-polarised): 9 s (5 steps) and 12 s (6 steps) on 16 vCPUs (AMD EPYC).", "r²SCAN+U single point with band energies, 3 runs (14 atoms, 300 k-points, spin-polarised): from 10 s (bands at 15 k-points) to 16 s (bands at 94 k-points) on 16 vCPUs (AMD EPYC), summing to 39 s.", "Together these used 37 vCPU-minutes."]}}